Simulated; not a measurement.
{"formula": "SrB2S3O13", "space_group": "Pnma", "property": "spin–orbit splittings at the band edges", "method": {"name": "r²SCAN with spin–orbit coupling", "program": "dft", "known_error": "In our tests on 11 semiconductors with no atom heavier than tellurium, r²SCAN's split-off energies were typically 5% under the measured ones (in Carrier and Wei, arXiv:cond-mat/0403409), while its gaps are usually too narrow, and its spin splittings have had only one test against measurement (Sakano et al., arXiv:1205.3005)."}, "notes": ["The bands, and so the gap, were made self-consistent with spin–orbit coupling, with no atom moved.", "The crystal has an inversion, which with time reversal keeps every level twofold, so no band's spins are split.", "Coordinates of k are in the reciprocal axes of the conventional cell.", "The remaining notes are on the crystal's structure and ground state.", "The gap in r²SCAN is typically 20 to 30% too narrow, by our tests."], "structure": {"cell": {"a": 16.657, "b": 12.152, "c": 4.402}, "sites": [["Sr", "4c", 0.2179, 0.25, 0.03], ["B", "8d", 0.0811, 0.6471, 0.5689], ["S", "4c", 0.05, 0.25, 0.6365], ["S", "8d", 0.1523, 0.5601, 0.0618], ["O", "4c", 0.0529, 0.25, 0.9611], ["O", "4c", 0.1299, 0.25, 0.5072], ["O", "4c", 0.3799, 0.25, 0.0403], ["O", "8d", 0.0045, 0.1498, 0.5187], ["O", "8d", 0.0794, 0.6012, 0.8857], ["O", "8d", 0.1233, 0.5601, 0.3902], ["O", "8d", 0.1703, 0.0519, 0.9867], ["O", "8d", 0.2182, 0.6368, 0.0248]], "relaxed_in": "r²SCAN", "starting_structure": "a calculated one from the Open Quantum Materials Database"}, "values": {"r²SCAN_gap_without_the_coupling_eV": 7.32, "r²SCAN_gap_with_the_coupling_eV": 7.32, "valence_top_at": "near k = (0.04, 0.5, 0.5)", "conduction_bottom_at": "Γ", "valence_spin_splitting_meV": 0, "valence_spin_splitting_coefficient_α_eV_Å": 0, "conduction_spin_splitting_meV": 0, "conduction_spin_splitting_coefficient_α_eV_Å": 0}, "ground_state": {"method": "r²SCAN", "program": "dft", "energy_above_hull_meV_per_atom": 0, "magnetic_order": "none"}, "notes_on_the_results": {"notes": ["Without the coupling, neither edge is a threefold level that lies clear of the other bands, so no split-off energy is given."]}, "run_times": {"this_property": ["r²SCAN+SOC single point with band energies (76 atoms, 12 k-points, with a search for the band edges over many further k-points): 1.9 min on 16 vCPUs (Intel Xeon)."]}}